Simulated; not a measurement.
{"formula": "Cu2Se3O6", "space_group": "P-1", "property": "Bader charges", "method": {"name": "r²SCAN+rVV10, with Bader's analysis of the density", "program": "our DFT code", "known_error": "In our tests on over 100 crystals, our DFT code's and VASP's mean charges of an element differed by 0.01 e in the median, and by about 0.3 e at most, in perchlorates, where our DFT code's match a calculation with all the electrons."}, "notes": ["Sites are numbered by element in the order of the structure's list, and are given only where an element's atoms differ by 0.05 e or more.", "A Bader charge is not an oxidation state: in a salt it's usually smaller, and in an alloy it also counts how the atoms share the space.", "Our own script averages the atoms' charges, and gives any maximum of the density on a bond between two like atoms of a non-metal or metalloid to those atoms.", "The remaining notes are on the crystal's structure and ground state.", "r²SCAN binds monovalent Cu in oxides too weakly against divalent Cu and the metal, by about 0.1 eV for each Cu atom in our test against measurement. So it makes Cu₂O unstable against CuO and Cu, though the real one is stable.", "Without a U, the gap in r²SCAN+rVV10 of a compound with moments on an open d shell can be several times too narrow.", "r²SCAN+rVV10 can choose the wrong magnetic order, or give one to a crystal that really has none."], "structure": {"cell": {"a": 5.773, "b": 6.412, "c": 9.527, "alpha": 90.26, "beta": 91.57, "gamma": 107.16}, "sites": [["Cu", "2i", 0.0631, 0.3251, 0.4084], ["Cu", "2i", 0.2957, 0.6055, 0.0315], ["Se", "2i", 0.0678, 0.9302, 0.8622], ["Se", "2i", 0.3885, 0.8243, 0.3489], ["Se", "2i", 0.3864, 0.4846, 0.6935], ["O", "2i", 0.0478, 0.6709, 0.9176], ["O", "2i", 0.132, 0.9306, 0.6883], ["O", "2i", 0.1536, 0.645, 0.4333], ["O", "2i", 0.2811, 0.8133, 0.1817], ["O", "2i", 0.3861, 0.3093, 0.3698], ["O", "2i", 0.449, 0.4897, 0.8725]], "relaxed_in": "r²SCAN+rVV10", "starting_structure": "a calculated one from the Alexandria database"}, "values": {"mean_charges_e": {"Cu": 1.1, "Se": 1.42, "O": -1.08}, "charges_of_unlike_sites_e": {"Cu1": 1.03, "Cu2": 1.18, "Se1": 1.33, "Se2": 1.51, "Se3": 1.41, "O1": -1.06, "O2": -1.05, "O3": -1.11, "O4": -1.07, "O5": -1.07, "O6": -1.09}, "mean_basin_volumes_Å3": {"Cu": 11.9, "Se": 19.3, "O": 14.5}}, "ground_state": {"method": "r²SCAN+rVV10", "program": "our DFT code", "energy_above_hull_meV_per_atom": 137, "magnetic_order": "antiferromagnetic"}, "run_times": {"this_property": ["Our DFT code, r²SCAN+rVV10 single point with Bader charges (44 atoms, 60 k-points, spin-polarised): 3.1 min on 16 vCPUs (AMD EPYC)."]}}